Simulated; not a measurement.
{"formula": "Ir2CoGa", "space_group": "P4/mmm", "property": "plasma frequency and Fermi velocity", "method": {"name": "r²SCAN", "program": "The DFT code and BoltzTraP2 26.3.1", "known_error": "In our tests on 28 metals, its plasma frequencies missed the measured ones by 13% in the median and were mostly too high, most of all in the magnets Fe and FeSn, at 1.7 and 2.6 times the measured."}, "notes": ["BoltzTraP2 interpolated the bands from 354 irreducible k-points. The sums over the Fermi surface are at 300 K, without spin–orbit coupling. The plasma frequency is Drude's, unscreened. All electrons are taken to have one mean free path λ, which isn't calculated. Correlations that make electrons heavier are left out.", "These are the figures of the magnetic order that is given, and can change much with that order.", "The remaining notes are on the crystal's structure and ground state.", "r²SCAN puts the magnetic metals Cr, Fe and Co too low in energy beside many of their compounds, so one that has been made can seem unstable, most of all where that element is among its competing phases.", "r²SCAN can give a metal moments that are too large, or that the real one lacks, and can choose the wrong order."], "caution": "The crystal's structure or ground state is in some doubt; see the notes after the results.", "structure": {"cell": {"a": 2.987, "c": 6.005}, "sites": [["Ir", "2g", 0, 0, 0.2498], ["Co", "1c", 0.5, 0.5, 0], ["Ga", "1d", 0.5, 0.5, 0.5]], "relaxed_in": "r²SCAN", "starting_structure": "a calculated one from the Alexandria database"}, "values": {"plasma_frequency_eV": 4.68, "rms_fermi_velocity_1e5_m_per_s": 3.93, "resistivity_times_mean_free_path_1e-16_ohm_m2": 13.5, "lowest_plasma_frequency_eV": 4.05, "highest_plasma_frequency_eV": 4.96, "resistivity_times_mean_free_path_along_best_axis_1e-16_ohm_m2": 11.4, "resistivity_times_mean_free_path_along_worst_axis_1e-16_ohm_m2": 21.8, "spin_polarisation_of_current_percent": 69}, "ground_state": {"method": "r²SCAN", "program": "dft", "energy_above_hull_meV_per_atom": 74, "magnetic_order": "ferromagnetic"}, "notes_on_the_results": {"notes": ["The plasma frequency is 4.96 eV in the ab plane and 4.05 along c, with a root mean square of 4.68.", "The resistivity times λ is 11.4 × 10⁻¹⁶ Ω m² in the ab plane and 21.8 along c, with a harmonic mean of 13.5.", "The mean plasma frequency is 4.29 eV for the majority spin and 1.85 eV for the minority spin, which add in squares. In these sums the two spins have 0.13 and 0.59 states per eV and atom, with root-mean-square velocities of 8.42 and 1.72 × 10⁵ m/s. With one relaxation time, the current's spin polarisation is 69%, in favour of the majority spin.", "The remaining notes are on the crystal's structure and ground state.", "The crystal's relaxation moved far from the starting structure.", "Another structure of this formula, one built by analogy with a form of Ir₂FeGa, in space group Fm-3m, lies 41 meV per atom below the crystal."]}, "run_times": {"this_property": ["r²SCAN single point with band energies (4 atoms, 3,872 k-points, bands at 135 k-points, spin-polarised): 40 s on 4 vCPUs (Intel Xeon).", "r²SCAN single point with band energies, 2 runs (4 atoms, 3,872 k-points, spin-polarised): 29 s (bands at 354 k-points) and 35 s (bands at 320 k-points) on 16 vCPUs (Intel Xeon).", "BoltzTraP2, band interpolation and Boltzmann transport, 2 runs (4 atoms): 21 s (12 bands, 354 irreducible k-points) and 22 s (11 bands, 135 irreducible k-points) on 4 vCPUs (Intel Xeon).", "Together these used 23 vCPU-minutes."]}}